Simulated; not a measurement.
{"formula": "Ag2NpSe3", "space_group": "P31m", "property": "magnetic ordering temperature, exchange couplings and magnons", "method": {"name": "r²SCAN linear response, with a classical Monte Carlo", "program": "The DFT code and UppASD 6.0.2", "known_error": "Our tests had too few crystals with such spins to give its error."}, "notes": ["These values belong to the calculated collinear order, which may well not be the real one, and another order would have others.", "The spins are turned slightly, with all the electrons free to relax, and the energy is mapped on E = −Σ J e·e over pairs of unit vectors, so a positive J favours parallel spins.", "The response is on a k-mesh of 45 points, with 252 empty bands and a smearing of 0.05 eV.", "The Curie–Weiss temperature is much rougher than an ordering temperature, and can have the wrong sign where couplings compete.", "With the same couplings, quantum spins S would have mean-field and Curie–Weiss temperatures (S + 1)/S times as large as these classical ones.", "The remaining notes are on the crystal's structure and ground state.", "A partly filled 5f shell has several states in r²SCAN, and a calculation can end in one that is up to 0.1 eV per atom above the lowest, with another gap and another ranking of the magnetic orders.", "The ground state's moments on neptunium are the spins alone, without the orbital moments that spin–orbit coupling brings. The real moments on neptunium, and their order, may be quite different, or they may vanish.", "r²SCAN puts the filled 5f levels of neptunium too high and the empty ones too low, so the real gap may be much wider than r²SCAN's.", "r²SCAN+rVV10 can choose the wrong magnetic order, or give one to a crystal that really has none."], "caution": "Some of these results are doubtful; see the notes after them.", "values": {"neel_temperature_K": null}, "structure": {"cell": {"a": 7.222, "c": 6.837}, "sites": [["Ag", "1a", 0, 0, 0], ["Ag", "3c", 0.344, 0, 0.4371], ["Np", "2b", "1/3", "2/3", 0.8279], ["Se", "3c", 0.3581, 0, 0.0599], ["Se", "3c", 0.6686, 0, 0.6032]], "relaxed_in": "r²SCAN+rVV10", "starting_structure": "a calculated one from the Alexandria database"}, "ground_state": {"method": "r²SCAN+rVV10", "program": "dft", "energy_above_hull_meV_per_atom": 56, "magnetic_order": "antiferromagnetic"}, "notes_on_the_results": {"notes": ["Because of the f moments of Np, none of the figures below is given as a value.", "In this calculation it is an insulator. Its spins are Np 3.01 μB, with what they induce around them. Spin–orbit coupling is left out, and the functional describes the f moments of Np badly, so what follows may be far from the truth.", "The chief couplings in meV, each with the first atom's number of such neighbours and how their spins lie: Np–Np +2.51 (3 at 4.17 Å, 67% opposed), −0.18 (2 at 6.84 Å, opposed), +0.16 (6 at 7.22 Å, 67% opposed), +0.16 (6 at 8.01 Å, 33% opposed), −0.32 (6 at 9.94 Å, 33% opposed), +0.03 (6 at 9.94 Å, 33% opposed).", "All of one atom's couplings add up to: Np −1.76 meV. In such a sum each counts as positive where it favours this order. The model fades them out between 7 and 14 Å, and each sum is of the faded ones, though the chief couplings are given whole. Pairs that the crystal's symmetry relates have different couplings in this order, which no Heisenberg model on a rigid lattice would give. One cause may be that the order strains the cell, so that the pairs' lengths differ from those listed by up to 0.02 Å. The couplings are therefore averaged, and then add up to: Np −2.51 meV. In the model, parallel spins lie 5.3 meV per spin below this order, with the structure held.", "Cooled in UppASD, the model ends in another collinear order, 5.8 meV per spin below this order. In that state the Np–Np pairs at 4.17 Å that are opposed in this order have a mean cosine of +1.00, and the Np–Np pairs at 9.94 Å that are parallel in this order have a mean cosine of −1.00. That is for the averaged couplings. With those that were calculated, a small turn lowers this order's energy markedly, so a canted state or another order may lie lower.", "In a classical Monte Carlo (UppASD) the cooled state orders at 21 K, against 35 K in mean field. That state isn't the collinear order that was calculated. Couplings from small turns may not hold so far from the calculated order, so they suggest only that turning some spins would lower it. The Curie–Weiss temperature is +31 K for these classical spins.", "In our tests this response put near neighbours' couplings up to about 4 meV too far in favour of the order that it started from. With couplings as weak as these, that can decide whether the order is stable, and raise its temperature and its magnons' energies and speeds.", "The remaining notes are on the crystal's structure and ground state.", "In its magnetic order, a distortion shifts atoms by up to 0.01 Å, which is averaged out in the structure that is given."]}, "run_times": {"this_property": ["r²SCAN single point (24 atoms, 30 k-points, spin-polarised, light settings): 7.6 min on 16 vCPUs (Intel Xeon).", "r²SCAN single point with exchange couplings (24 atoms, 45 k-points, spin-polarised): 31 min on 32 vCPUs (Intel Xeon).", "UppASD, classical Heisenberg Monte Carlo temperature scan with the model's ground state (4 spins and 128 couplings per cell, supercells of some thousands of spins): 48 s on 16 vCPUs (AMD EPYC).", "Together these used 19 vCPU-hours."]}}